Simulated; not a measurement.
{"material": "ErSi on ZnO(0001)", "family": "contacts to zinc oxide and gallium oxide", "design": {"semiconductor": "ZnO", "face": "(0001)", "contact": "ErSi"}, "name": "ErSi on ZnO(0001)", "semiconductor": "ZnO", "semiconductor_face": "(0001)", "contact": "ErSi", "contact_structure": "CrB type", "contact_space_group": "Cmcm", "spin": "none, so any magnetic order is left out", "terminating_element": null, "segregated_element": null, "method": "Periodic cells of alternating semiconductor and contact, each with two interfaces and its own orientation of the contact, which takes the strain. The learned potential PET-MAD chose each cell's endings and arrangement. Our DFT code then relaxed all but the semiconductor's middle in r²SCAN (PAW, 480 eV). That build's own runs of the bulk crystals set its energies and levels against tables of the crystals' lattices, energies of formation and HSE06 band edges. A barrier joins r²SCAN's Fermi level to the bulk's HSE06 band edges through the electrostatic potential in that middle, with spin–orbit coupling in the valence edge. It is the named face's, and the interface energy is the mean of that face's and the opposite one's. The interface energy is against the bulk semiconductor and the strained contact, whose strain energy is the learned potential's, at the chemical potentials given, which are in the middle of any range that is left free, and against the pure element for any added atoms. That with no reservoir has each cell at the potentials that favour it least, of those that the two crystals allow. A relaxation has settled once its forces are under 0.12 eV/Å and the next step promises under 0.03 eV, or once they are under 0.35 eV/Å and two steps have gained under 0.03 eV.", "check_against_measurements": {"summary": "This method failed its comparison with measurements on such contacts. Against published electron barriers of 28 contacts on ZnO and β-Ga₂O₃, it was 0.57 eV off (root mean square), and 0.28 eV too low on average. The difference between two contacts was 0.75 eV off, which is worse than the 0.25 eV of predicting none, as it makes barriers vary with the metal far more than measured ones do. Compounds and interface energies are unchecked. That comparison came before the search was made to favour stoichiometric faces, and a rerun of most of its cases was still worse than predicting none. The calculated gaps of ZnO and β-Ga₂O₃ are only 2.50 and 4.19 eV, against a measured 3.35 (as quoted in Allen's thesis, University of Canterbury, 2008) and 4.88 (as quoted by Mock et al., Physical Review B 96, 245205, 2017), so hole barriers are probably too low. So these values are this method's, and aren't known to be a real contact's.", "properties": {}}, "notes": ["on this polar face the barrier is rough, as the potential's slope in the semiconductor's middle is followed in a straight line to the face", "the 4f electrons of Er are held in the core, as for a trivalent atom", "every interface is clean and at 0 K; the search lets the outer 3 to 4 Å of each crystal mix, which for a reactive metal can take up most or all of the contact, as that may be only 11 Å thick", "the search is short and can miss the lowest arrangement, and the barriers have no image lowering or band bending", "the k-mesh is shifted to leave out the zone's centre, so states at a band's very edge aren't sampled; a negative barrier means that the Fermi level lies in the band, and its size is rough", "VASP supplied the band edges' small steps from the k-mesh to the true extrema, and the spin–orbit shift", "the learned potential was given Y in place of Er", "in choosing the cells, any more or less O than a stoichiometric face has was priced at whichever end of the semiconductor's range of chemical potentials favours it least", "the search could add or remove outer atoms, so the element that meets the contact needn't be the one that usually ends this face"], "caution": "Some of these results are doubtful; see the notes after them.", "electron_barrier_eV": -0.98, "hole_barrier_eV": 3.48, "hse06_band_gap_eV": 2.5, "interface_energy_J_per_m2": -4.2, "interface_energy_with_no_reservoir_J_per_m2": -1.66, "values_are": "means over the cells", "cells_without_a_result": 0, "barrier_standard_error_eV": 0.27, "barrier_standard_error_is": "from the 0.27 eV by which such a contact's cells usually scatter", "chemical_potentials_against_the_elements_eV": {"Zn": -1.64, "O": -1.64, "Er": -0.88, "Si": -0.88}, "cells": [{"contact_face": "(010)", "contact_strains_percent": [1.5, -2.2], "area_angstrom2": 63.6, "formula": "Er25O64Si17Zn56", "electron_barrier_eV": -0.98, "hole_barrier_eV": 3.48, "interface_energy_J_per_m2": -4.2, "rough_electron_barrier_at_the_opposite_face_eV": null, "depth_of_the_deepest_atom_whose_bonding_differs_from_the_bulks_angstrom": 5.5, "k_mesh": [4, 4, 1], "largest_force_eV_per_angstrom": 0.096, "relaxation_settled": true, "thickest_mixed_layer_angstrom": 3.0, "contact_atoms": 42, "contact_atoms_over_3.6_angstrom_from_the_semiconductors": 16, "structure_from_the_learned_potential": {"lattice_angstrom": [[-1.619, 8.415, 0.0], [-6.478, -5.61, 0.0], [1.983, -1.33, 37.654]], "species": ["Si", "Si", "Si", "Si", "Er", "Er", "Er", "Er", "O", "O", "O", "O", "Si", "Er", "O", "Er", "Er", "Er", "O", "Zn", "O", "Er", "Zn", "Zn", "Zn", "Zn", "Zn", "Zn", "O", "O", "O", "O", "O", "O", "O", "Zn", "Zn", "Zn", "Zn", "Zn", "Zn", "Zn", "O", "O", "O", "O", "O", "O", "O", "Zn", "Zn", "Zn", "Zn", "Zn", "Zn", "Zn", "O", "O", "O", "O", "O", "O", "O", "Zn", "Zn", "Zn", "Zn", "Zn", "Zn", "Zn", "O", "O", "O", "O", "O", "O", "O", "Zn", "Zn", "Zn", "Zn", "Zn", "Zn", "Zn", "O", "O", "O", "O", "O", "O", "O", "Zn", "Zn", "Zn", "Zn", "Zn", "Zn", "Zn", "O", "O", "O", "O", "O", "O", "O", "Zn", "Zn", "Zn", "Zn", "Zn", "Zn", "Zn", "Zn", "Zn", "Zn", "Zn", "Zn", "O", "Zn", "Zn", "O", "O", "O", "O", "O", "O", "Er", "Er", "Er", "Er", "O", "O", "O", "O", "O", "O", "O", "O", "Er", "Er", "Er", "Er", "Si", "Si", "Si", "Si", "Si", "Si", "Si", "Si", "Er", "Er", "Er", "Er", "Er", "Er", "Er", "Er", "Si", "Si", "Si", "Si"], "cartesian_positions_angstrom": [[-5.204, 0.21, -16.5], [-4.379, 5.743, -16.501], [-7.603, 3.102, -16.433], [-1.857, 3.069, -16.426], [-4.652, 2.945, -15.606], [-1.55, 5.932, -15.442], [-2.42, 0.03, -15.199], [-5.719, -2.55, -14.738], [-3.292, 1.576, -13.902], [-4.141, -1.22, -13.911], [-2.927, 7.047, -13.859], [-6.977, -0.246, -13.589], [-6.031, 3.45, -13.299], [-4.963, 0.547, -12.946], [-6.787, -3.098, -12.93], [-2.268, 3.268, -12.862], [-4.574, 5.861, -12.653], [-1.538, 6.942, -12.227], [-2.69, 5.176, -11.721], [-5.17, 3.141, -11.201], [-0.832, -0.047, -10.908], [-6.319, -3.828, -10.809], [-4.858, -1.007, -10.151], [-1.366, 4.289, -10.109], [-3.15, 2.234, -10.099], [-2.283, -0.916, -10.004], [-5.948, 1.271, -9.916], [-5.0, 5.098, -9.816], [-6.432, -3.756, -8.426], [-1.64, 4.672, -8.174], [-3.225, 1.866, -8.161], [-1.667, -0.914, -8.137], [-6.444, 1.812, -8.115], [-4.885, -0.934, -8.125], [-4.852, 4.729, -7.936], [-8.093, 2.818, -7.64], [-1.549, 2.756, -7.57], [-4.845, 2.815, -7.489], [-3.181, 5.651, -7.452], [-4.958, -2.812, -7.475], [-3.284, 0.018, -7.456], [-6.521, -0.051, -7.435], [-4.888, -2.805, -5.527], [-6.488, -0.005, -5.497], [-3.239, 0.007, -5.512], [-4.857, 2.806, -5.526], [0.005, 0.008, -5.637], [-1.604, 2.789, -5.603], [-3.221, 5.62, -5.498], [-6.491, -3.769, -4.894], [-1.624, 4.64, -4.889], [-4.857, -0.937, -4.885], [-6.494, 1.884, -4.908], [-1.594, -0.915, -4.903], [-3.231, 1.885, -4.898], [-4.863, 4.686, -4.909], [-6.478, -3.74, -2.929], [-1.619, 4.675, -2.929], [-4.858, -0.935, -2.929], [-6.478, 1.87, -2.929], [-1.619, -0.935, -2.929], [-3.239, 1.87, -2.929], [-4.858, 4.675, -2.929], [-4.858, -2.805, -2.296], [-6.478, 0.0, -2.296], [-3.239, 0.0, -2.296], [-4.858, 2.805, -2.296], [0.0, 0.0, -2.296], [-1.619, 2.805, -2.296], [-3.239, 5.61, -2.296], [-4.858, -2.805, -0.316], [-6.478, 0.0, -0.316], [-3.239, 0.0, -0.316], [-4.858, 2.805, -0.316], [0.0, 0.0, -0.316], [-1.619, 2.805, -0.316], [-3.239, 5.61, -0.316], [-6.478, -3.74, 0.316], [-1.619, 4.675, 0.316], [-4.858, -0.935, 0.316], [-6.478, 1.87, 0.316], [-1.619, -0.935, 0.316], [-3.239, 1.87, 0.316], [-4.858, 4.675, 0.316], [-6.478, -3.74, 2.296], [-1.619, 4.675, 2.296], [-4.858, -0.935, 2.296], [-6.478, 1.87, 2.296], [-1.619, -0.935, 2.296], [-3.239, 1.87, 2.296], [-4.858, 4.675, 2.296], [-4.858, -2.805, 2.929], [-6.478, 0.0, 2.929], [-3.239, 0.0, 2.929], [-4.858, 2.805, 2.929], [0.0, 0.0, 2.929], [-1.619, 2.805, 2.929], [-3.239, 5.61, 2.929], [-4.824, -2.746, 4.975], [-6.484, -0.079, 4.942], [-3.296, 0.034, 4.935], [-4.89, 2.824, 4.882], [-0.022, -0.022, 5.014], [-1.604, 2.816, 4.895], [-3.203, 5.6, 4.957], [-6.457, -3.702, 5.452], [-1.596, 4.638, 5.792], [-4.851, -0.891, 5.868], [-6.45, 1.791, 5.458], [-1.7, -0.934, 5.313], [-3.246, 1.905, 5.634], [-4.837, 4.676, 5.338], [0.064, -0.087, 7.742], [-1.814, 2.628, 7.631], [-6.157, -0.058, 7.875], [-4.646, -2.915, 7.908], [-4.416, 2.575, 7.752], [-6.286, 1.925, 7.47], [-3.32, -0.533, 8.354], [-2.583, 5.229, 8.121], [-6.441, -3.759, 7.524], [-1.364, -1.163, 8.473], [-4.429, -1.825, 9.514], [-3.07, 1.411, 8.861], [-4.612, 4.403, 8.483], [-0.893, 5.476, 9.404], [-1.905, 7.142, 10.76], [-6.007, -1.088, 10.956], [-2.785, 1.701, 10.991], [-5.217, 4.684, 10.76], [-6.816, 3.108, 11.462], [-4.403, 0.332, 11.741], [-1.142, 3.091, 11.676], [-3.557, 5.905, 11.628], [-1.509, 0.22, 11.9], [-4.789, -2.542, 12.198], [-4.029, 3.194, 11.932], [-7.24, 0.343, 12.2], [-6.401, -3.974, 12.897], [-3.141, -1.098, 12.959], [-5.619, 1.785, 12.924], [-2.392, 4.506, 12.975], [-5.192, 4.508, 14.58], [-2.753, 1.698, 14.574], [-6.003, -1.097, 14.595], [-1.96, 7.328, 14.589], [-4.777, -2.496, 16.068], [-1.551, 0.314, 16.077], [-7.218, 0.313, 16.071], [-3.962, 3.105, 16.05], [-1.133, 3.11, 16.595], [-4.384, 0.309, 16.595], [-3.57, 5.914, 16.592], [-6.806, 3.116, 16.596], [-4.768, -2.498, 19.047], [-1.528, 0.29, 19.052], [-7.229, 0.322, 19.052], [-3.985, 3.112, 19.039], [-1.11, 3.107, 19.661], [-4.392, 0.332, 19.692], [-3.567, 5.903, 19.67], [-6.8, 3.131, 19.646]]}, "structure_relaxed_in_r2scan": {"lattice_angstrom": [[-1.619, 8.415, 0.0], [-6.478, -5.61, 0.0], [2.035, -1.317, 37.5]], "species": ["Si", "Si", "Si", "Si", "Er", "Er", "Er", "Er", "O", "O", "O", "O", "Si", "Er", "O", "Er", "Er", "Er", "O", "Zn", "O", "Er", "Zn", "Zn", "Zn", "Zn", "Zn", "Zn", "O", "O", "O", "O", "O", "O", "O", "Zn", "Zn", "Zn", "Zn", "Zn", "Zn", "Zn", "O", "O", "O", "O", "O", "O", "O", "Zn", "Zn", "Zn", "Zn", "Zn", "Zn", "Zn", "O", "O", "O", "O", "O", "O", "O", "Zn", "Zn", "Zn", "Zn", "Zn", "Zn", "Zn", "O", "O", "O", "O", "O", "O", "O", "Zn", "Zn", "Zn", "Zn", "Zn", "Zn", "Zn", "O", "O", "O", "O", "O", "O", "O", "Zn", "Zn", "Zn", "Zn", "Zn", "Zn", "Zn", "O", "O", "O", "O", "O", "O", "O", "Zn", "Zn", "Zn", "Zn", "Zn", "Zn", "Zn", "Zn", "Zn", "Zn", "Zn", "Zn", "O", "Zn", "Zn", "O", "O", "O", "O", "O", "O", "Er", "Er", "Er", "Er", "O", "O", "O", "O", "O", "O", "O", "O", "Er", "Er", "Er", "Er", "Si", "Si", "Si", "Si", "Si", "Si", "Si", "Si", "Er", "Er", "Er", "Er", "Er", "Er", "Er", "Er", "Si", "Si", "Si", "Si"], "cartesian_positions_angstrom": [[-5.245, 0.188, -16.427], [-4.429, 5.716, -16.412], [-7.642, 3.074, -16.348], [-1.875, 3.035, -16.311], [-4.675, 2.894, -15.503], [-1.596, 5.908, -15.373], [-2.495, -0.005, -15.073], [-5.758, -2.468, -14.591], [-3.37, 1.572, -13.843], [-4.136, -1.19, -13.777], [-2.95, 7.028, -13.832], [-6.955, -0.209, -13.577], [-6.044, 3.524, -13.254], [-4.998, 0.542, -12.846], [-6.877, -3.052, -12.872], [-2.351, 3.275, -12.84], [-4.556, 5.878, -12.584], [-1.538, 6.957, -12.257], [-2.645, 5.191, -11.703], [-5.16, 3.17, -11.178], [-0.79, -0.042, -10.928], [-6.326, -3.81, -10.869], [-4.826, -1.016, -10.14], [-1.414, 4.245, -10.135], [-3.157, 2.161, -10.1], [-2.239, -0.898, -10.009], [-6.016, 1.266, -9.962], [-5.003, 5.193, -9.802], [-6.427, -3.761, -8.443], [-1.63, 4.673, -8.198], [-3.21, 1.865, -8.155], [-1.635, -0.902, -8.118], [-6.419, 1.794, -8.124], [-4.869, -0.945, -8.106], [-4.844, 4.715, -7.946], [-8.057, 2.823, -7.661], [-1.53, 2.755, -7.594], [-4.833, 2.804, -7.496], [-3.176, 5.652, -7.465], [-4.954, -2.828, -7.488], [-3.264, 0.009, -7.461], [-6.508, -0.062, -7.445], [-4.882, -2.807, -5.533], [-6.48, -0.009, -5.501], [-3.232, 0.005, -5.508], [-4.847, 2.803, -5.525], [0.02, 0.011, -5.638], [-1.594, 2.791, -5.612], [-3.214, 5.619, -5.503], [-6.485, -3.768, -4.9], [-1.617, 4.64, -4.895], [-4.85, -0.939, -4.891], [-6.484, 1.882, -4.914], [-1.58, -0.913, -4.913], [-3.218, 1.885, -4.905], [-4.856, 4.686, -4.916], [-6.478, -3.74, -2.929], [-1.619, 4.675, -2.929], [-4.858, -0.935, -2.929], [-6.478, 1.87, -2.929], [-1.619, -0.935, -2.929], [-3.239, 1.87, -2.929], [-4.858, 4.675, -2.929], [-4.858, -2.805, -2.296], [-6.478, 0.0, -2.296], [-3.239, 0.0, -2.296], [-4.858, 2.805, -2.296], [0.0, 0.0, -2.296], [-1.619, 2.805, -2.296], [-3.239, 5.61, -2.296], [-4.858, -2.805, -0.316], [-6.478, 0.0, -0.316], [-3.239, 0.0, -0.316], [-4.858, 2.805, -0.316], [0.0, 0.0, -0.316], [-1.619, 2.805, -0.316], [-3.239, 5.61, -0.316], [-6.478, -3.74, 0.316], [-1.619, 4.675, 0.316], [-4.858, -0.935, 0.316], [-6.478, 1.87, 0.316], [-1.619, -0.935, 0.316], [-3.239, 1.87, 0.316], [-4.858, 4.675, 0.316], [-6.478, -3.74, 2.296], [-1.619, 4.675, 2.296], [-4.858, -0.935, 2.296], [-6.478, 1.87, 2.296], [-1.619, -0.935, 2.296], [-3.239, 1.87, 2.296], [-4.858, 4.675, 2.296], [-4.858, -2.805, 2.929], [-6.478, 0.0, 2.929], [-3.239, 0.0, 2.929], [-4.858, 2.805, 2.929], [0.0, 0.0, 2.929], [-1.619, 2.805, 2.929], [-3.239, 5.61, 2.929], [-4.876, -2.771, 4.93], [-6.499, 0.023, 4.899], [-3.331, 0.059, 4.958], [-4.861, 2.859, 4.89], [-0.023, 0.027, 4.996], [-1.621, 2.934, 4.895], [-3.23, 5.65, 4.935], [-6.532, -3.664, 5.489], [-1.628, 4.743, 5.837], [-4.928, -0.891, 5.736], [-6.441, 1.874, 5.477], [-1.702, -0.884, 5.298], [-3.243, 1.982, 5.634], [-4.861, 4.728, 5.306], [0.148, -0.112, 7.889], [-1.994, 2.007, 7.692], [-6.539, -0.057, 7.756], [-5.32, -2.217, 7.84], [-4.37, 2.54, 7.931], [-6.216, 1.932, 7.511], [-3.075, -0.81, 8.967], [-2.48, 5.12, 8.3], [-6.533, -3.817, 7.586], [-1.179, -1.193, 8.78], [-4.414, -2.056, 9.544], [-3.103, 1.103, 9.085], [-3.94, 4.056, 9.067], [-0.769, 5.487, 9.585], [-1.841, 7.084, 10.912], [-5.968, -1.107, 11.085], [-2.78, 1.715, 11.117], [-5.132, 4.581, 10.864], [-6.766, 3.049, 11.557], [-4.371, 0.301, 11.825], [-1.111, 3.075, 11.754], [-3.519, 5.866, 11.736], [-1.491, 0.206, 11.905], [-4.739, -2.577, 12.204], [-4.011, 3.152, 12.116], [-7.183, 0.279, 12.305], [-6.357, -4.007, 12.902], [-3.098, -1.138, 12.99], [-5.586, 1.746, 13.025], [-2.353, 4.47, 13.064], [-5.186, 4.502, 14.635], [-2.713, 1.665, 14.624], [-5.973, -1.139, 14.65], [-1.958, 7.339, 14.63], [-4.764, -2.512, 16.166], [-1.542, 0.291, 16.181], [-7.208, 0.291, 16.105], [-3.938, 3.089, 16.1], [-1.114, 3.086, 16.636], [-4.374, 0.297, 16.613], [-3.562, 5.898, 16.602], [-6.788, 3.1, 16.591], [-4.749, -2.529, 19.058], [-1.498, 0.276, 19.062], [-7.228, 0.317, 19.018], [-3.974, 3.101, 19.03], [-1.097, 3.091, 19.606], [-4.382, 0.324, 19.607], [-3.548, 5.897, 19.572], [-6.784, 3.098, 19.544]]}}], "notes_on_the_results": {"why_null": "Values of rough_electron_barrier_at_the_opposite_face_eV that aren't known to be sound are left out.", "notes": ["in cell 1 one or more of the contact's atoms have at least four O neighbours, as in their oxide, which the mixed layer's thickness can miss; the barrier is that of this reacted interface", "in cell 1 the two interfaces together hold much more O than the semiconductor's formula gives, as the search could add and remove atoms; a real contact with less O to draw on could have another barrier", "at electron barriers under 0.37 eV the Fermi level is inside r²SCAN's own conduction band, whose electrons may hold the barrier up", "in its cell the two crystals have mixed, so the interface isn't abrupt: the barrier there is that of the mixed layer found, and not of the contact's own crystal and face, and the interface energy includes the heat of that reaction, as far as this thin cell and short search let it go", "the search could add or remove atoms at the chemical potentials given, as if from a reservoir, and the interface energy includes what that gained; had the two crystals been their only source, with pure elements left over, the same cells would give −1.66 J/m², or less if those elements reacted in turn", "the bulk lattices, and any relaxation that isn't's, with its printed forces, are from older builds, which hold a lanthanide's 4f shell in the core by other PAW files: pslibrary's, with an added f projector"]}, "run_times": ["structure search with the learned potential PET-MAD, 4 runs (129 to 162 atoms): 508 to 805 s each on 16 vCPUs (AMD EPYC).", "r²SCAN relaxation in our DFT code (162 atoms): 201 s on 16 vCPUs (AMD EPYC).", "r²SCAN single point of a contact's cell in our DFT code (162 atoms): 77 s on 32 vCPUs (AMD EPYC).", "r²SCAN single point of the bulk semiconductor in our DFT code (4 atoms): 3 s on 16 vCPUs (AMD EPYC).", "r²SCAN single points of the bulk references in our DFT code, 5 runs (2 to 4 atoms): 3 to 8 s each on 8 vCPUs (AMD EPYC, Intel Xeon).", "r²SCAN single points of the bulk references in our DFT code (2 atoms): 5 s on 16 vCPUs (AMD EPYC)."]}